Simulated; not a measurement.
{"subject": "A step of wet etching: the Si–H bond of Si(CH₃)₃–H, attacked in water by HO₂⁻, as an oxidant, with 3 further water molecules", "context": "The cluster is a free molecule that stands for one site of hydrogen-rich SiC or SiCO, with no lattice to hold it. The etchant is met in the SC-1 clean. Clusters and etchants are crossed systematically, so this needn't be a workable etch, and one step's rate isn't a film's etch rate.", "cluster_smiles": "C[Si:1](C)(C)[H:2]", "etchant_smiles": "[O-:3][OH:4]", "numbered_atoms": "1 is the centre, 2 leaves it, and 3 or an atom like it attacks, and parts from 4. Protons on N, O, S and halogens are free to move, so the names are of the starting forms.", "total_charge": -1, "method": {"search": "A learned potential (OrbMol-v2), with a correction for the solvent that we fitted to DFT, searched at random for the complexes, intermediates and saddles, with protons passing directly or by way of the other molecules. It kept only paths on which the named etchant breaks the named bond, though a water may bind the centre too, and which leave the cluster's other bonds whole. So an attack by another of the molecules, on another bond or on a capping group may be faster. Most of that search ran on a quicker network that we taught to copy the potential, which then refined the lowest. All structures are closed shells, so no path by way of radicals, or of the solid's own electrons and holes, was searched.", "structures_and_vibrations": "B3LYP-D4 in PySCF, in a C-PCM continuum of water with SMD's radii (but at least 2 Å for metals), then converged the lowest candidates, followed each saddle downhill to both its ends by relaxations in short steps, and gave the vibrations, by differences of its forces. Its basis is def2-SVP on H to F, and def2-TZVP on heavier atoms without the main groups' f functions, with diffuse functions on N, chalcogens and halogens. Every structure, vibration and energy here is from DFT or beyond. ", "energies": "Final energies are single points by PySCF, in the def2-TZVPD basis with density fitting, in SMD's continuum of water at 25 °C, with SMD18's radii for Br and I and at least 2 Å for each metal. Elements past Kr have def2's scalar-relativistic core potentials, and there is no other relativity, no spin–orbit coupling and no counterpoise correction. The second continuum is C-PCM, with 1.2 times the van der Waals radii (1.32 Å for H, and at least 2.4 Å for metals) and no surface tensions. The values in a vacuum are on the same structures. There most ions with two or more negative charges don't bind their last electrons, which only the basis holds in. CCSD(T) is a composite estimate of its basis limit in a vacuum, with ωB97M-V's solvation energy added: Hartree–Fock in quadruple zeta, MP2's correlation extrapolated from triple and quadruple zeta (both by PySCF), and Psi4's DLPNO-CCSD(T) less its local MP2 in triple zeta, with its normal cut-offs, but for a tight one on pairs and looser ones on triples. The bases are jun-cc-pV(n+d)Z for H, B to F and Al to Cl, cc-pwCVnZ for the d block, and aug-cc-pwCVnZ less its highest diffuse shell for the heavier p block, with core potentials from Cu on. The d block's outer cores and the heavier p block's d shells are correlated, and other cores are frozen. On 14 small reactions of ours, the local approximation was 0.014 eV (0.6% of their mean size) from canonical CCSD(T) on average, and at most 0.04 eV (3%), and bound every complex a little too weakly.", "charges_and_bond_orders": "Charges, Wiberg's bond orders (both in intrinsic atomic orbitals) and frontier levels are ωB97M-V's in SMD. Atoms are numbered by their lines in that point's own structure, and angles are in degrees.", "free_energies": "A free energy adds to each method's energy the zero-point and thermal terms of a rigid rotor and harmonic oscillator, with Grimme's free-rotor entropy for soft modes, at 1 mol/L. Each state is the lowest arrangement that was found for it, with no symmetry number or entropy of conformers, so values are for one bond. Changes of conformer and of hydrogen bonds, the moves of protons away from an intermediate's centre or within the reactants' and products' complexes, and a metal's uptake of water are all taken to be fast.", "barriers_and_rates": "The barrier is the largest rise in free energy along the path, from the separate reactants, their complex, or any intermediate that is reached before that rise's top. B3LYP-D4, with estimated thermal terms, judges which minima off the path are so reached. But where such a minimum seemed deep enough to raise the barrier, and its way in lay within about 30 kJ/mol of that top, ωB97M-V at 25 °C settles it for all methods. Every method's barrier is along the path that is lowest by ωB97M-V, which needn't be its own lowest. Rates are Eyring's, with no tunnelling or recrossing. The continuum is that of pure water at 25 °C at every temperature, which is a rough stand-in for a hot or concentrated bath, and its own entropy is counted in the energy. Bringing molecules together costs a gas's entropy here, so a barrier from the separate reactants probably grows too fast with temperature, by roughly 15 kJ/mol in 100 K, and these rates give no reliable activation energy."}, "known_errors": "These calculations missed their check against measurements, in every method. On 31 measured rates of molecules in water, ωB97M-V's barriers are 13 kJ/mol (17%) off on average, which is over a hundredfold in rate. It orders 49 of 53 clearly different pairs of molecules' rates rightly, but its differences are about as far off as the measured ones are large. Against 19 etch rates of Si, Ge and their compounds, each taken as one site's barrier, it's 27 kJ/mol (30%) off, and orders only 16 of 21 clear pairs rightly, so it doesn't predict selectivities. Its 22 activation energies are 30 kJ/mol (51%) too low on average. No molecule tested an oxidation, fluoride's attack on Si, or any bond of Si or Ge but Si–O, and nothing tested HfO₂, ZrO₂, a low-k film or any III–V compound but AlN. For Si–Si and Si–H bonds, ωB97M-V's barriers are 4 kJ/mol (5%) off on average against five etch rates of silicon, in baths with no oxidant. In our oxidations by peroxides, ωB97M-V is on average 14 kJ/mol (about 12% of the barrier) above CCSD(T) at 100 highest saddles whose O–O is over 1.7 Å, by up to 49, but on average level with it at 292 shorter ones. So a barrier with a long O–O is probably too high, and its choice between two mechanisms with unlike O–O lengths is unreliable. The products' complex is the lowest oxidised form that was found, which may lie further steps beyond the last saddle. In our own tests, three new searches in place of the one, with an earlier and less thorough way of following them up, moved 102 barriers by 4 kJ/mol (6%) on average, 13 of them by over 10, and by at most 26. Converging and vibrating the structures again in a triple-zeta basis on every atom moved 21 smaller cases' barriers by 1.2 kJ/mol (1.4%) on average, and by at most 4. The forces leave out the grid's response. Adding it, on a finer grid, moved 34 structures' free energies by 0.3 kJ/mol on average (0.4% of a typical barrier), and by at most 3.", "separate_reactants": {"about": "The zero of every level is the cluster alone at 1 mol/L, and the etchant together with its waters at 1 mol/L, each in the continuum. The etchant's waters are arranged as in a further search, for forms with fewer hydrogen bonds, whose softer vibrations lower the free energy. ", "cluster": {"centre": "Si2", "centre's_charge": 1.24, "centre's_neighbours": [{"atoms": "Si2–H8", "group": "H, which leaves", "length_ang": 1.496, "bond_order": 0.91, "charge": -0.2}, {"atoms": "Si2–C1", "group": "CH₃", "length_ang": 1.874, "bond_order": 0.87, "charge": -0.89, "angle_from_the_leaving_atom": 108}, {"atoms": "Si2–C3", "group": "CH₃", "length_ang": 1.875, "bond_order": 0.87, "charge": -0.89, "angle_from_the_leaving_atom": 108}, {"atoms": "Si2–C4", "group": "CH₃", "length_ang": 1.875, "bond_order": 0.87, "charge": -0.89, "angle_from_the_leaving_atom": 108}], "highest_filled_eV": -10.604, "lowest_empty_eV": 1.305}, "etchant_with_its_waters": {"molecules": "HO₂⁻ + 3 H₂O", "highest_filled_eV": -8.871, "imaginary_modes_counted_as_real_per_cm": ["54i"]}}, "mechanism": "oxidation in several steps", "lowest_path_found": [{"point": "the reactants' complex", "molecules": "SiC₃H₁₀ + HO₂⁻ + 3 H₂O", "free_energy_at_25_C_kJ_per_mol": {"ωB97M-V": 31.7, "PBE0-D3(BJ)": 31.1, "r²SCAN-D4": 30.7, "LC-ωPBE-D3(BJ)": 32.3, "CCSD(T)": 32.9, "ωB97M-V in C-PCM": 42.6}, "energy_without_thermal_terms_by_ωB97M-V_kJ_per_mol": -22.2, "centre": "Si2", "centre's_charge": 1.23, "centre's_neighbours": [{"atoms": "Si2–H5", "group": "H, which leaves", "length_ang": 1.497, "bond_order": 0.91, "charge": -0.19}, {"atoms": "Si2–C1", "group": "CH₃", "length_ang": 1.874, "bond_order": 0.87, "charge": -0.89, "angle_from_the_leaving_atom": 108}, {"atoms": "Si2–C3", "group": "CH₃", "length_ang": 1.873, "bond_order": 0.87, "charge": -0.89, "angle_from_the_leaving_atom": 108}, {"atoms": "Si2–C4", "group": "CH₃", "length_ang": 1.874, "bond_order": 0.86, "charge": -0.89, "angle_from_the_leaving_atom": 108}]}, {"point": "saddle 1", "what": "Between the two ends of its descents, Si2–O10 forms and H26 moves from O10 to O9.", "unstable_mode_per_cm": "169i", "that_mode_mostly_changes": ["Si2–O10"], "free_energy_at_25_C_kJ_per_mol": {"ωB97M-V": 114.6, "PBE0-D3(BJ)": 117.6, "r²SCAN-D4": 113.1, "LC-ωPBE-D3(BJ)": 122.8, "CCSD(T)": 122.2, "ωB97M-V in C-PCM": 114.7}, "energy_without_thermal_terms_by_ωB97M-V_kJ_per_mol": 49.2, "centre": "Si2", "centre's_charge": 1.24, "centre's_neighbours": [{"atoms": "Si2–H5", "group": "H, which leaves", "length_ang": 1.565, "bond_order": 0.74, "charge": -0.3}, {"atoms": "Si2–C1", "group": "CH₃", "length_ang": 1.891, "bond_order": 0.85, "charge": -0.87, "angle_from_the_leaving_atom": 96}, {"atoms": "Si2–C3", "group": "CH₃", "length_ang": 1.883, "bond_order": 0.86, "charge": -0.87, "angle_from_the_leaving_atom": 97}, {"atoms": "Si2–C4", "group": "CH₃", "length_ang": 1.887, "bond_order": 0.86, "charge": -0.87, "angle_from_the_leaving_atom": 95}, {"atoms": "Si2–O10", "group": "OH", "length_ang": 2.363, "bond_order": 0.19, "charge": -0.98, "hydrogen_bonds_accepted": 1, "angle_from_the_leaving_atom": 173}], "other_changing_bonds": [{"atoms": "O9–H26", "length_ang": 1.077, "bond_order": 0.59}, {"atoms": "O10–H26", "length_ang": 1.423, "bond_order": 0.28}]}, {"point": "intermediate 1", "what": "an adduct", "molecules": "SiC₃H₁₁O⁻ + H₂O₂ + 2 H₂O", "free_energy_at_25_C_kJ_per_mol": {"ωB97M-V": 103.7, "PBE0-D3(BJ)": 106.4, "r²SCAN-D4": 102.6, "LC-ωPBE-D3(BJ)": 112.6, "CCSD(T)": 108.6, "ωB97M-V in C-PCM": 98.9}, "energy_without_thermal_terms_by_ωB97M-V_kJ_per_mol": 30.7, "centre": "Si2", "centre's_charge": 1.3, "centre's_neighbours": [{"atoms": "Si2–H5", "group": "H, which leaves", "length_ang": 1.666, "bond_order": 0.59, "charge": -0.38}, {"atoms": "Si2–C1", "group": "CH₃", "length_ang": 1.908, "bond_order": 0.81, "charge": -0.88, "angle_from_the_leaving_atom": 89}, {"atoms": "Si2–C3", "group": "CH₃", "length_ang": 1.897, "bond_order": 0.82, "charge": -0.88, "angle_from_the_leaving_atom": 91}, {"atoms": "Si2–C4", "group": "CH₃", "length_ang": 1.906, "bond_order": 0.82, "charge": -0.87, "angle_from_the_leaving_atom": 87}, {"atoms": "Si2–O10", "group": "OH", "length_ang": 1.911, "bond_order": 0.41, "charge": -0.93, "hydrogen_bonds_accepted": 1, "angle_from_the_leaving_atom": 173}]}, {"point": "saddle 2", "what": "Between the two ends of its descents, Si2–H5 breaks.", "unstable_mode_per_cm": "335i", "that_mode_mostly_changes": ["Si2–H5"], "free_energy_at_25_C_kJ_per_mol": {"ωB97M-V": 108.0, "PBE0-D3(BJ)": 111.2, "r²SCAN-D4": 106.6, "LC-ωPBE-D3(BJ)": 117.3, "CCSD(T)": 119.9, "ωB97M-V in C-PCM": 101.6}, "energy_without_thermal_terms_by_ωB97M-V_kJ_per_mol": 43.7, "centre": "Si2", "centre's_charge": 1.45, "centre's_neighbours": [{"atoms": "Si2–H5", "group": "H, which leaves", "length_ang": 2.256, "bond_order": 0.23, "charge": -0.55}, {"atoms": "Si2–C1", "group": "CH₃", "length_ang": 1.882, "bond_order": 0.84, "charge": -0.88, "angle_from_the_leaving_atom": 80}, {"atoms": "Si2–C3", "group": "CH₃", "length_ang": 1.879, "bond_order": 0.83, "charge": -0.89, "angle_from_the_leaving_atom": 88}, {"atoms": "Si2–C4", "group": "CH₃", "length_ang": 1.885, "bond_order": 0.83, "charge": -0.89, "angle_from_the_leaving_atom": 80}, {"atoms": "Si2–O10", "group": "OH", "length_ang": 1.77, "bond_order": 0.57, "charge": -0.9, "hydrogen_bonds_accepted": 1, "angle_from_the_leaving_atom": 171}]}, {"point": "intermediate 2", "what": "an intermediate with the bond broken and a new group on the centre", "molecules": "SiC₃H₁₀O + H₂O₂ + H⁻ + 2 H₂O", "free_energy_at_25_C_kJ_per_mol": {"ωB97M-V": 49.5, "PBE0-D3(BJ)": 46.5, "r²SCAN-D4": 38.8, "LC-ωPBE-D3(BJ)": 56.6, "CCSD(T)": 60.3, "ωB97M-V in C-PCM": 41.4}, "energy_without_thermal_terms_by_ωB97M-V_kJ_per_mol": -11.0, "centre": "Si2", "centre's_charge": 1.59, "centre's_neighbours": [{"atoms": "Si2–H5", "group": "H, which leaves", "length_ang": 5.054, "bond_order": 0, "charge": -0.55}, {"atoms": "Si2–C1", "group": "CH₃", "length_ang": 1.867, "bond_order": 0.82, "charge": -0.92, "angle_from_the_leaving_atom": 123}, {"atoms": "Si2–C3", "group": "CH₃", "length_ang": 1.863, "bond_order": 0.84, "charge": -0.91, "angle_from_the_leaving_atom": 121}, {"atoms": "Si2–C4", "group": "CH₃", "length_ang": 1.867, "bond_order": 0.82, "charge": -0.92, "angle_from_the_leaving_atom": 71}, {"atoms": "Si2–O8", "group": "OH", "length_ang": 1.681, "bond_order": 0.72, "charge": -0.89, "hydrogen_bonds_accepted": 1, "angle_from_the_leaving_atom": 38}]}, {"point": "saddle 3", "what": "Between the two ends of its descents, H5–O7 forms and O6–O7 breaks.", "unstable_mode_per_cm": "792i", "that_mode_mostly_changes": ["H5–O7"], "free_energy_at_25_C_kJ_per_mol": {"ωB97M-V": 124.9, "PBE0-D3(BJ)": 116.2, "r²SCAN-D4": 84.0, "LC-ωPBE-D3(BJ)": 151.1, "CCSD(T)": 122.2, "ωB97M-V in C-PCM": 117.5}, "energy_without_thermal_terms_by_ωB97M-V_kJ_per_mol": 72.4, "centre": "Si2", "centre's_charge": 1.59, "centre's_neighbours": [{"atoms": "Si2–H5", "group": "H, which leaves", "length_ang": 5.137, "bond_order": 0, "charge": -0.59}, {"atoms": "Si2–C1", "group": "CH₃", "length_ang": 1.868, "bond_order": 0.82, "charge": -0.91, "angle_from_the_leaving_atom": 121}, {"atoms": "Si2–C3", "group": "CH₃", "length_ang": 1.868, "bond_order": 0.82, "charge": -0.92, "angle_from_the_leaving_atom": 64}, {"atoms": "Si2–C4", "group": "CH₃", "length_ang": 1.863, "bond_order": 0.84, "charge": -0.91, "angle_from_the_leaving_atom": 126}, {"atoms": "Si2–O8", "group": "OH", "length_ang": 1.68, "bond_order": 0.73, "charge": -0.9, "hydrogen_bonds_accepted": 1, "angle_from_the_leaving_atom": 45}], "other_changing_bonds": [{"atoms": "H5–O7", "length_ang": 1.918, "bond_order": 0.21}, {"atoms": "O6–O7", "length_ang": 1.659, "bond_order": 0.79}]}, {"point": "the products' complex", "molecules": "SiC₃H₉O⁻ + 4 H₂O", "free_energy_at_25_C_kJ_per_mol": {"ωB97M-V": -411.9, "PBE0-D3(BJ)": -408.9, "r²SCAN-D4": -413.6, "LC-ωPBE-D3(BJ)": -410.3, "CCSD(T)": -423.5, "ωB97M-V in C-PCM": -412.7}, "energy_without_thermal_terms_by_ωB97M-V_kJ_per_mol": -478.9, "centre": "Si2", "centre's_charge": 1.57, "centre's_neighbours": [{"atoms": "Si2–H5", "group": "H(O), which leaves", "length_ang": 3.747, "bond_order": 0, "charge": 0.4}, {"atoms": "Si2–C1", "group": "CH₃", "length_ang": 1.882, "bond_order": 0.79, "charge": -0.92}, {"atoms": "Si2–C3", "group": "CH₃", "length_ang": 1.881, "bond_order": 0.79, "charge": -0.92}, {"atoms": "Si2–C4", "group": "CH₃", "length_ang": 1.881, "bond_order": 0.79, "charge": -0.92}, {"atoms": "Si2–O6", "group": "O", "length_ang": 1.632, "bond_order": 0.88, "charge": -1.01, "hydrogen_bonds_accepted": 3}]}], "barrier": {"at_25_C_kJ_per_mol": {"ωB97M-V": 124.9, "PBE0-D3(BJ)": 117.6, "r²SCAN-D4": 113.1, "LC-ωPBE-D3(BJ)": 151.1, "CCSD(T)": 122.2, "ωB97M-V in C-PCM": 117.5}, "range_over_the_methods_kJ_per_mol": 38.0, "that_range_as_percent_of_ωB97M-V's_barrier": 30, "by_ωB97M-V_it_runs": "from the separate reactants to saddle 3", "its_parts_by_ωB97M-V_kJ_per_mol": {"energy_in_a_vacuum": 58.5, "the_continuum": 13.9, "zero_point_energy": -2.8, "thermal_enthalpy": -1.7, "minus_T_times_entropy": 57.0}, "the_same_rise_by_the_structures'_B3LYP-D4_kJ_per_mol": 123.8}, "rates": [{"celsius": 25, "barrier_by_ωB97M-V_kJ_per_mol": 124.9, "log10_of_the_rate_per_second_with_1_mol_per_L_of_etchant": {"ωB97M-V": -9.1, "PBE0-D3(BJ)": -7.8, "r²SCAN-D4": -7.0, "LC-ωPBE-D3(BJ)": -13.7, "CCSD(T)": -8.6, "ωB97M-V in C-PCM": -7.8}, "log10_of_the_dilute_rate_constant_from_the_separate_reactants_by_ωB97M-V_L_per_mol_s": -9.1}, {"celsius": 80, "barrier_by_ωB97M-V_kJ_per_mol": 135.2, "log10_of_the_rate_per_second_with_1_mol_per_L_of_etchant": {"ωB97M-V": -7.1, "PBE0-D3(BJ)": -6.2, "r²SCAN-D4": -5.5, "LC-ωPBE-D3(BJ)": -11.0, "CCSD(T)": -6.8, "ωB97M-V in C-PCM": -6.0}}], "another_path": {"mechanism": "oxidation in one step", "points": ["the reactants' complex", {"point": "saddle 4", "what": "Between the two ends of its descents, Si2–O7 forms, H5–O7 forms, Si2–H5 breaks, O6–O7 breaks and H26 moves from O10 to O6.", "unstable_mode_per_cm": "624i", "that_mode_mostly_changes": ["H5–O7", "O6–O7"], "free_energy_at_25_C_kJ_per_mol": {"ωB97M-V": 126.2, "PBE0-D3(BJ)": 116.3, "r²SCAN-D4": 85.8, "LC-ωPBE-D3(BJ)": 152.9, "CCSD(T)": 114.1, "ωB97M-V in C-PCM": 123.3}, "energy_without_thermal_terms_by_ωB97M-V_kJ_per_mol": 61.7, "centre": "Si2", "centre's_charge": 1.34, "centre's_neighbours": [{"atoms": "Si2–H5", "group": "H, which leaves", "length_ang": 1.59, "bond_order": 0.61, "charge": -0.16}, {"atoms": "Si2–C1", "group": "CH₃", "length_ang": 1.889, "bond_order": 0.81, "charge": -0.9, "angle_from_the_leaving_atom": 125}, {"atoms": "Si2–C3", "group": "CH₃", "length_ang": 1.884, "bond_order": 0.81, "charge": -0.9, "angle_from_the_leaving_atom": 118}, {"atoms": "Si2–C4", "group": "CH₃", "length_ang": 1.929, "bond_order": 0.73, "charge": -0.9, "angle_from_the_leaving_atom": 90}, {"atoms": "Si2–O7", "group": "O(O)", "length_ang": 1.885, "bond_order": 0.45, "charge": -0.56, "hydrogen_bonds_accepted": 1, "angle_from_the_leaving_atom": 58}], "other_changing_bonds": [{"atoms": "H5–O7", "length_ang": 1.693, "bond_order": 0.2}, {"atoms": "O6–O7", "length_ang": 1.699, "bond_order": 0.71}]}, "the products' complex"], "barrier_at_25_C_kJ_per_mol": {"ωB97M-V": 126.2, "PBE0-D3(BJ)": 116.3, "r²SCAN-D4": 85.8, "LC-ωPBE-D3(BJ)": 152.9, "CCSD(T)": 114.1, "ωB97M-V in C-PCM": 123.3}}, "a_third_path": {"mechanism": "oxidation in several steps", "points": ["the reactants' complex", {"point": "saddle 5", "what": "Between the two ends of its descents, Si2–O6 forms.", "unstable_mode_per_cm": "105i", "that_mode_mostly_changes": ["Si2–O6"], "free_energy_at_25_C_kJ_per_mol": {"ωB97M-V": 85.1, "PBE0-D3(BJ)": 92.6, "r²SCAN-D4": 86.7, "LC-ωPBE-D3(BJ)": 95.8, "CCSD(T)": 88.2, "ωB97M-V in C-PCM": 88.0}, "energy_without_thermal_terms_by_ωB97M-V_kJ_per_mol": 24.7, "centre": "Si2", "centre's_charge": 1.25, "centre's_neighbours": [{"atoms": "Si2–H5", "group": "H, which leaves", "length_ang": 1.557, "bond_order": 0.75, "charge": -0.29}, {"atoms": "Si2–C1", "group": "CH₃", "length_ang": 1.888, "bond_order": 0.85, "charge": -0.87, "angle_from_the_leaving_atom": 95}, {"atoms": "Si2–C3", "group": "CH₃", "length_ang": 1.884, "bond_order": 0.85, "charge": -0.87, "angle_from_the_leaving_atom": 97}, {"atoms": "Si2–C4", "group": "CH₃", "length_ang": 1.885, "bond_order": 0.85, "charge": -0.87, "angle_from_the_leaving_atom": 96}, {"atoms": "Si2–O6", "group": "O(O)", "length_ang": 2.328, "bond_order": 0.18, "charge": -0.6, "hydrogen_bonds_accepted": 1, "angle_from_the_leaving_atom": 174}]}, {"point": "intermediate 3", "what": "an adduct", "molecules": "SiC₃H₁₁O₂⁻ + 3 H₂O", "free_energy_at_25_C_kJ_per_mol": {"ωB97M-V": 79.9, "PBE0-D3(BJ)": 88.1, "r²SCAN-D4": 80.5, "LC-ωPBE-D3(BJ)": 91.9, "CCSD(T)": 82.3, "ωB97M-V in C-PCM": 80.0}, "energy_without_thermal_terms_by_ωB97M-V_kJ_per_mol": 11.1, "centre": "Si2", "centre's_charge": 1.26, "centre's_neighbours": [{"atoms": "Si2–H5", "group": "H, which leaves", "length_ang": 1.609, "bond_order": 0.66, "charge": -0.34}, {"atoms": "Si2–C1", "group": "CH₃", "length_ang": 1.892, "bond_order": 0.83, "charge": -0.87, "angle_from_the_leaving_atom": 93}, {"atoms": "Si2–C3", "group": "CH₃", "length_ang": 1.904, "bond_order": 0.82, "charge": -0.87, "angle_from_the_leaving_atom": 90}, {"atoms": "Si2–C4", "group": "CH₃", "length_ang": 1.897, "bond_order": 0.83, "charge": -0.87, "angle_from_the_leaving_atom": 91}, {"atoms": "Si2–O6", "group": "O(O)", "length_ang": 2.02, "bond_order": 0.32, "charge": -0.57, "hydrogen_bonds_accepted": 1, "angle_from_the_leaving_atom": 172}]}, {"point": "saddle 6", "what": "Between the two ends of its descents, H5–O6 forms, Si2–H5 breaks, O6–O7 breaks and H23 moves from O9 to O7.", "unstable_mode_per_cm": "608i", "that_mode_mostly_changes": ["H5–O6", "O6–O7"], "free_energy_at_25_C_kJ_per_mol": {"ωB97M-V": 126.4, "PBE0-D3(BJ)": 117.5, "r²SCAN-D4": 88.8, "LC-ωPBE-D3(BJ)": 153.0, "CCSD(T)": 116.2, "ωB97M-V in C-PCM": 124.7}, "energy_without_thermal_terms_by_ωB97M-V_kJ_per_mol": 67.3, "centre": "Si2", "centre's_charge": 1.37, "centre's_neighbours": [{"atoms": "Si2–H5", "group": "H, which leaves", "length_ang": 1.616, "bond_order": 0.58, "charge": -0.18}, {"atoms": "Si2–C1", "group": "CH₃", "length_ang": 1.933, "bond_order": 0.72, "charge": -0.9, "angle_from_the_leaving_atom": 89}, {"atoms": "Si2–C3", "group": "CH₃", "length_ang": 1.89, "bond_order": 0.8, "charge": -0.9, "angle_from_the_leaving_atom": 122}, {"atoms": "Si2–C4", "group": "CH₃", "length_ang": 1.89, "bond_order": 0.8, "charge": -0.9, "angle_from_the_leaving_atom": 122}, {"atoms": "Si2–O6", "group": "O(O)", "length_ang": 1.833, "bond_order": 0.49, "charge": -0.6, "hydrogen_bonds_accepted": 0, "angle_from_the_leaving_atom": 59}], "other_changing_bonds": [{"atoms": "H5–O6", "length_ang": 1.703, "bond_order": 0.2}, {"atoms": "O6–O7", "length_ang": 1.69, "bond_order": 0.72}]}, "the products' complex"], "barrier_at_25_C_kJ_per_mol": {"ωB97M-V": 126.4, "PBE0-D3(BJ)": 117.5, "r²SCAN-D4": 88.8, "LC-ωPBE-D3(BJ)": 153.0, "CCSD(T)": 116.2, "ωB97M-V in C-PCM": 124.7}}, "net_reaction": {"about": "That bond's reaction with the neutral reagent, between separate molecules in the continuum with no explicit water, each at 1 mol/L but for water, which is pure. The path's own products may differ from these, as by taking up water. Against eight measured equilibria, ωB97M-V's net reactions are 28 kJ/mol (109%) too favourable for the four in which HF replaces a borate's OH, and 6 (47%) off on average for the rest.", "smiles": "C[SiH](C)C + OO >> C[Si](C)(C)O + O", "free_energy_at_25_C_kJ_per_mol": {"ωB97M-V": -435.9, "PBE0-D3(BJ)": -428.4, "r²SCAN-D4": -431.8, "LC-ωPBE-D3(BJ)": -436.2, "CCSD(T)": -446.6, "ωB97M-V in C-PCM": -432.6}, "energy_without_thermal_terms_by_ωB97M-V_kJ_per_mol": -452.0}, "other_saddles_or_held_points": {"about": "These are the structures' own B3LYP-D4 energies, with no thermal terms, above the reactants' complex. None is on the paths above.", "list": [{"between": ["intermediate 3", "a side reaction's product"], "is_a_saddle": true, "energy_kJ_per_mol": 75.8, "changing_bonds_ang": ["Si–H 2.00", "H–H 1.23", "O–H 1.06"]}, {"between": ["intermediate 3", "an intermediate with the bond broken and a new group on the centre"], "is_a_saddle": true, "energy_kJ_per_mol": 83.7, "changing_bonds_ang": ["Si–H 2.55"]}, {"between": ["the products' complex", "an intermediate with the bond broken and a new group on the centre"], "is_a_saddle": true, "energy_kJ_per_mol": 126.2, "changing_bonds_ang": ["H–O 2.10", "O–O 1.64"]}]}, "starts_in_the_search": 7671, "series": ["Si–H, with H or CH₃ on the centre, in which what changes is the number of CH₃ groups on the centre", "Si(CH₃)₃–H with each etchant"], "structures_ang": {"the separate cluster": ["C -0.802 -1.274 -0.955", "Si 0.123 0.254 -0.388", "C -0.971 1.323 0.696", "C 1.690 -0.223 0.523", "H -1.103 -1.887 -0.088", "H -1.715 -1.003 -1.512", "H -0.175 -1.900 -1.612", "H 0.505 1.048 -1.597", "H -1.276 0.770 1.601", "H -1.886 1.628 0.161", "H -0.444 2.236 1.018", "H 2.350 -0.835 -0.114", "H 2.254 0.670 0.840", "H 1.449 -0.810 1.425"], "the reactants' complex": ["C 1.223 -2.228 0.521", "Si -0.616 -2.164 0.166", "C -1.473 -0.952 1.309", "C -0.915 -1.715 -1.629", "H -1.190 -3.525 0.412", "O 1.576 1.455 -1.175", "O 0.652 1.924 -0.143", "O 1.624 1.118 2.162", "O -1.746 1.889 -1.217", "O 1.093 4.518 -0.061", "H 1.418 -2.473 1.578", "H 1.687 -1.250 0.310", "H 1.725 -2.983 -0.105", "H -2.559 -0.928 1.120", "H -1.314 -1.223 2.366", "H -1.078 0.065 1.156", "H -0.475 -2.465 -2.306", "H -0.457 -0.739 -1.861", "H -1.994 -1.645 -1.849", "H 1.411 0.497 -1.194", "H 1.248 1.403 1.270", "H 1.455 0.166 2.207", "H -0.823 1.876 -0.809", "H -1.983 0.957 -1.319", "H 0.920 3.526 -0.113", "H 0.590 4.895 -0.797"], "saddle 1": ["C -0.721 -0.928 -1.207", "Si 0.964 -0.415 -0.520", "C 2.394 -0.534 -1.740", "C 1.236 0.696 0.981", "H 1.245 -1.746 0.252", "O -2.174 0.997 2.168", "O -2.697 -0.283 1.755", "O -0.663 -2.094 2.062", "O -1.572 2.317 -0.034", "O 0.356 1.656 -1.481", "H -1.541 -0.490 -0.618", "H -0.851 -0.596 -2.249", "H -0.835 -2.024 -1.178", "H 2.347 -1.497 -2.278", "H 3.355 -0.510 -1.198", "H 2.398 0.277 -2.482", "H 0.353 0.676 1.639", "H 2.084 0.299 1.565", "H 1.445 1.743 0.724", "H -1.917 -0.891 1.856", "H -1.942 1.449 1.294", "H 0.071 -2.013 1.413", "H -0.236 -1.987 2.926", "H -2.345 2.401 -0.610", "H 0.008 1.473 -2.364", "H -0.759 2.024 -0.677"], "intermediate 1": ["C -0.767 -0.899 -1.224", "Si 0.892 -0.184 -0.610", "C 2.377 -0.574 -1.725", "C 1.231 0.762 1.009", "H 1.144 -1.584 0.257", "O -2.135 1.019 2.200", "O -2.687 -0.259 1.823", "O -0.661 -2.067 1.937", "O -1.611 2.336 -0.083", "O 0.492 1.497 -1.425", "H -1.565 -0.706 -0.490", "H -1.094 -0.453 -2.179", "H -0.703 -1.991 -1.356", "H 2.312 -1.606 -2.109", "H 3.314 -0.506 -1.144", "H 2.469 0.107 -2.587", "H 0.472 0.515 1.768", "H 2.200 0.419 1.412", "H 1.267 1.859 0.909", "H -1.902 -0.872 1.870", "H -1.937 1.455 1.321", "H 0.076 -1.892 1.283", "H -0.224 -2.068 2.803", "H -2.366 2.288 -0.688", "H 0.222 1.384 -2.347", "H -0.815 2.023 -0.627"], "saddle 2": ["C -0.795 -0.829 -1.242", "Si 0.845 -0.038 -0.766", "C 2.344 -0.591 -1.756", "C 1.268 0.621 0.948", "H 0.981 -1.981 0.372", "O -2.118 1.045 2.153", "O -2.698 -0.237 1.833", "O -0.755 -2.056 1.969", "O -1.733 2.343 -0.201", "O 0.478 1.507 -1.548", "H -1.493 -0.852 -0.393", "H -1.274 -0.262 -2.058", "H -0.648 -1.866 -1.577", "H 2.872 -1.445 -1.310", "H 3.056 0.248 -1.845", "H 2.038 -0.871 -2.779", "H 0.395 0.571 1.617", "H 2.080 0.046 1.415", "H 1.578 1.679 0.886", "H -1.918 -0.868 1.889", "H -1.969 1.460 1.258", "H 0.030 -2.022 1.260", "H -0.305 -2.081 2.828", "H -2.485 2.221 -0.799", "H 1.160 2.183 -1.421", "H -0.936 2.074 -0.732"], "intermediate 2": ["C 1.620 0.690 -2.536", "Si 1.407 0.295 -0.724", "C 2.792 -0.780 -0.094", "C 1.258 1.868 0.269", "H -3.084 0.325 1.593", "O -0.958 -0.330 2.537", "O -0.641 -1.581 1.884", "O 0.011 -0.621 -0.523", "O -3.416 -2.208 1.317", "O -2.322 0.688 -0.732", "H 2.539 1.278 -2.701", "H 0.769 1.280 -2.914", "H 1.692 -0.231 -3.138", "H 3.760 -0.262 -0.193", "H 2.647 -1.030 0.970", "H 2.852 -1.723 -0.663", "H 2.161 2.490 0.147", "H 0.391 2.464 -0.061", "H 1.134 1.651 1.343", "H -0.327 -1.280 0.984", "H -1.874 -0.059 2.136", "H -0.854 -0.151 -0.681", "H -2.465 -2.362 1.476", "H -3.449 -1.216 1.393", "H -2.978 0.255 -1.299", "H -2.668 0.550 0.212"], "saddle 3": ["C 1.346 0.070 -2.657", "Si 0.638 -0.472 -1.016", "C -1.222 -0.608 -1.130", "C 1.402 -2.073 -0.446", "H -2.021 2.808 1.911", "O 0.034 0.028 2.692", "O -1.115 1.175 2.348", "O 1.039 0.657 0.161", "O -1.318 -2.317 2.410", "O -0.442 2.959 -0.077", "H 2.443 0.165 -2.604", "H 1.105 -0.662 -3.447", "H 0.933 1.046 -2.962", "H -1.657 -0.919 -0.167", "H -1.509 -1.352 -1.892", "H -1.673 0.357 -1.413", "H 2.494 -1.973 -0.332", "H 0.982 -2.390 0.522", "H 1.210 -2.874 -1.179", "H -0.656 1.981 2.650", "H 0.527 0.138 1.844", "H 0.568 1.527 0.091", "H -1.219 -2.549 1.475", "H -0.832 -1.456 2.500", "H -1.075 2.928 0.705", "H 0.017 3.808 0.013"], "the products' complex": ["C 1.583 -1.784 -0.610", "Si 0.331 -0.455 -1.064", "C 1.072 0.620 -2.419", "C -1.205 -1.296 -1.751", "H 1.456 -0.963 2.473", "O -0.042 0.444 0.246", "O 1.130 -0.051 2.512", "O -2.469 0.529 1.162", "O -1.385 0.188 3.726", "O 0.395 3.029 0.163", "H 2.513 -1.337 -0.221", "H 1.182 -2.456 0.168", "H 1.847 -2.403 -1.485", "H 0.364 1.405 -2.735", "H 1.993 1.119 -2.070", "H 1.331 0.021 -3.308", "H -1.665 -1.958 -0.998", "H -0.962 -1.910 -2.636", "H -1.963 -0.554 -2.054", "H 0.231 2.032 0.194", "H -1.534 0.503 0.758", "H -2.797 1.422 0.981", "H -1.875 0.336 2.886", "H -0.459 0.068 3.416", "H 0.227 3.334 1.066", "H 0.705 0.114 1.602"], "saddle 4": ["C -0.474 -2.494 -0.227", "Si -0.051 -1.041 0.904", "C -1.211 0.424 0.667", "C -0.633 -1.735 2.607", "H 1.395 -0.754 1.501", "O 1.252 -0.105 -1.825", "O 1.374 -0.410 -0.157", "O 1.962 2.152 0.415", "O 0.194 3.635 -1.160", "O -0.574 1.537 -2.876", "H -0.472 -2.218 -1.294", "H 0.257 -3.311 -0.094", "H -1.469 -2.901 0.020", "H -1.201 0.803 -0.366", "H -2.247 0.145 0.924", "H -0.921 1.257 1.330", "H -0.050 -2.628 2.896", "H -0.507 -0.986 3.409", "H -1.700 -2.024 2.577", "H 1.147 -1.022 -2.123", "H 2.880 2.285 0.138", "H 1.768 1.192 0.219", "H -0.133 2.954 -1.788", "H 0.831 3.141 -0.594", "H -1.464 1.229 -2.647", "H 0.044 0.876 -2.454"], "saddle 5": ["C -0.019 -0.168 -1.981", "Si -0.800 0.129 -0.289", "C -1.649 -1.304 0.590", "C -0.242 1.587 0.767", "H -2.085 0.805 -0.851", "O 1.210 -0.870 0.330", "O 1.379 -0.989 1.781", "O -4.086 -0.473 -1.946", "O 2.980 0.882 -0.441", "O 3.595 0.628 2.284", "H -0.745 -0.703 -2.617", "H 0.174 0.805 -2.465", "H 0.920 -0.740 -1.975", "H -2.557 -0.950 1.108", "H -1.973 -2.050 -0.157", "H -1.006 -1.812 1.322", "H 0.476 1.314 1.551", "H 0.233 2.344 0.119", "H -1.114 2.068 1.241", "H 1.473 -1.947 1.908", "H -3.337 0.010 -1.534", "H -4.011 -1.369 -1.584", "H 2.485 1.688 -0.645", "H 2.272 0.207 -0.147", "H 3.586 0.912 1.344", "H 2.841 -0.003 2.288"], "intermediate 3": ["C 2.419 0.845 -1.111", "Si 0.718 0.284 -0.502", "C -0.537 1.629 -0.011", "C 0.467 -1.585 -0.296", "H 0.104 0.239 -1.989", "O 1.247 0.446 1.441", "O 2.347 -0.421 1.854", "O -2.344 -0.643 -2.029", "O -3.048 -1.015 0.747", "O -0.930 -0.585 2.585", "H 2.324 1.833 -1.592", "H 2.797 0.149 -1.879", "H 3.185 0.929 -0.324", "H -1.561 1.229 -0.075", "H -0.405 2.067 0.990", "H -0.463 2.442 -0.753", "H 0.958 -2.016 0.588", "H 0.849 -2.102 -1.193", "H -0.609 -1.813 -0.231", "H 3.127 0.128 1.669", "H -1.421 -0.291 -2.068", "H -2.888 0.070 -2.396", "H -2.743 -0.857 -0.171", "H -2.269 -0.837 1.320", "H -0.096 -0.190 2.188", "H -1.227 0.067 3.237"], "saddle 6": ["C 0.165 -2.618 -1.282", "Si 0.674 -1.025 -0.314", "C 0.173 0.302 -1.564", "C 2.546 -1.262 -0.221", "H -0.300 -1.488 0.889", "O 0.481 -0.007 1.198", "O 1.335 1.446 1.317", "O -2.907 -0.501 0.937", "O -0.677 3.124 1.690", "O -2.642 2.131 0.081", "H 0.420 -3.531 -0.715", "H 0.676 -2.675 -2.261", "H -0.924 -2.641 -1.469", "H -0.927 0.354 -1.641", "H 0.558 0.059 -2.568", "H 0.534 1.305 -1.285", "H 2.953 -1.565 -1.200", "H 3.071 -0.351 0.107", "H 2.793 -2.065 0.497", "H 1.837 1.248 2.123", "H -2.817 0.431 0.627", "H -1.987 -0.821 0.986", "H 0.099 2.492 1.606", "H -0.958 3.059 2.615", "H -1.924 2.506 0.654", "H -2.253 2.094 -0.806"]}, "run_times": ["search by a learned potential (OrbMol-v2) plus a model of solvation (26 atoms): 726 s on 32 vCPUs (AMD EPYC).", "convergence of saddles, with the descents to their ends, by B3LYP-D4 in C-PCM water, in PySCF, 9 runs (26 atoms): 430 to 1,229 s each on 8 vCPUs (AMD EPYC, Intel Xeon).", "relaxation of the lowest candidates by B3LYP-D4 in C-PCM water, in PySCF, 6 runs (26 atoms): 316 to 463 s each on 8 vCPUs (AMD EPYC, Intel Xeon).", "vibrations by B3LYP-D4 in C-PCM water, in PySCF, 11 runs (26 atoms): 428 to 742 s each on 16 vCPUs (AMD EPYC, Intel Xeon).", "def2-TZVPD single points in PySCF, in four functionals in SMD water, and in ωB97M-V also in C-PCM and a vacuum, 17 runs (3 to 26 atoms): 18 to 865 s each on 4 vCPUs (AMD EPYC, Intel Xeon).", "search by a learned potential (OrbMol-v2) plus a model of solvation, 3 runs (12 to 15 atoms): 20 to 329 s each on 16 vCPUs (AMD EPYC, Intel Xeon).", "relaxation of the lowest candidates by B3LYP-D4 in C-PCM water, in PySCF, 5 runs (3 to 15 atoms): 17 to 139 s each on 4 vCPUs (AMD EPYC).", "vibrations by B3LYP-D4 in C-PCM water, in PySCF, 5 runs (3 to 15 atoms): 7 to 264 s each on 4 vCPUs (AMD EPYC).", "search by a learned potential (OrbMol-v2) plus a model of solvation, 2 runs (3 to 4 atoms): 10 to 60 s each on 4 vCPUs (AMD EPYC)."]}